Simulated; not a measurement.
{"formula": "MgNb5Ru6", "space_group": "Immm", "property": "Bader charges", "method": {"name": "r²SCAN, with Bader's analysis of the density", "program": "our DFT code", "known_error": "In our tests on over 100 crystals, our DFT code's and VASP's mean charges of an element differed by 0.01 e in the median, and by about 0.3 e at most, in perchlorates, where our DFT code's match a calculation with all the electrons."}, "notes": ["Sites are numbered by element in the order of the structure's list, and are given only where an element's atoms differ by 0.05 e or more.", "A Bader charge is not an oxidation state: in a salt it's usually smaller, and in an alloy it also counts how the atoms share the space.", "Our own script averages the atoms' charges, and gives any maximum of the density on a bond between two like atoms of a non-metal or metalloid to those atoms.", "Electrons between the atoms, as in an electride, count as an atom's unless the density has a maximum there."], "values": {"mean_charges_e": {"Mg": 1.59, "Nb": 1.15, "Ru": -1.22}, "charges_of_unlike_sites_e": {"Nb1": 1.04, "Nb2": 1.16, "Nb3": 1.19, "Ru1": -1.31, "Ru2": -1.18}, "mean_basin_volumes_Å3": {"Mg": 4.9, "Nb": 13.2, "Ru": 19.2}}, "structure": {"cell": {"a": 4.417, "b": 6.409, "c": 13.165}, "sites": [["Mg", "2a", 0, 0, 0], ["Nb", "2d", 0.5, 0, 0.5], ["Nb", "4i", 0, 0, 0.3432], ["Nb", "4j", 0.5, 0, 0.1664], ["Ru", "4h", 0, 0.2597, 0.5], ["Ru", "8l", 0, 0.2445, 0.1702]], "relaxed_in": "r²SCAN", "starting_structure": "a calculated one from the Alexandria database"}, "ground_state": {"method": "r²SCAN", "program": "our DFT code", "energy_above_hull_meV_per_atom": 38, "magnetic_order": "none"}, "notes_on_the_results": {"notes": ["The remaining notes are on the crystal's structure and ground state.", "The crystal's relaxation began in space group C2/m with 12 atoms in the primitive cell, and ended within 0.03 Å of the higher symmetry of space group Immm."]}, "run_times": {"this_property": ["Our DFT code, r²SCAN single point with Bader charges (12 atoms, 480 k-points): 54 s on 4 vCPUs (AMD EPYC)."]}}